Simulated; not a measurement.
{"formula": "MgAg4Sn", "space_group": "Cmmm", "property": "plasma frequency and Fermi velocity", "method": {"name": "r²SCAN", "program": "The DFT code and BoltzTraP2 26.3.1", "known_error": "In our tests on 28 metals, its plasma frequencies missed the measured ones by 13% in the median and were mostly too high, most of all in the magnets Fe and FeSn, at 1.7 and 2.6 times the measured."}, "notes": ["BoltzTraP2 interpolated the bands from 763 irreducible k-points. The sums over the Fermi surface are at 300 K, without spin–orbit coupling. The plasma frequency is Drude's, unscreened. All electrons are taken to have one mean free path λ, which isn't calculated. Correlations that make electrons heavier are left out.", "The remaining notes are on the crystal's structure and ground state.", "r²SCAN puts grey tin, the reference for Sn, about 0.1 eV per atom too far below white tin, the metal (against the real difference in Mehl et al., arXiv:2010.07168). So a metal's formation energy can be about 0.1 eV too high for each Sn atom, as our fit to measured intermetallics also finds, with a wide scatter. That changes its energy above the hull only where elemental Sn is a competing phase."], "values": {"plasma_frequency_eV": 7.03, "rms_fermi_velocity_1e5_m_per_s": 12.0, "resistivity_times_mean_free_path_1e-16_ohm_m2": 12.2, "lowest_plasma_frequency_eV": 6.87, "highest_plasma_frequency_eV": 7.17, "resistivity_times_mean_free_path_along_best_axis_1e-16_ohm_m2": 11.5, "resistivity_times_mean_free_path_along_worst_axis_1e-16_ohm_m2": 12.7}, "structure": {"cell": {"a": 4.412, "b": 11.56, "c": 4.374}, "sites": [["Mg", "2a", 0, 0, 0], ["Ag", "4i", 0, 0.3293, 0], ["Ag", "4j", 0, 0.1678, 0.5], ["Sn", "2c", 0.5, 0, 0.5]], "relaxed_in": "r²SCAN", "starting_structure": "a calculated one from the Alexandria database"}, "ground_state": {"method": "r²SCAN", "program": "dft", "energy_above_hull_meV_per_atom": 34, "magnetic_order": "none"}, "notes_on_the_results": {"notes": ["The plasma frequency is 7.17 eV along a, 7.04 along b and 6.87 along c, with a root mean square of 7.03. On their own k-mesh, these sums have 0.24 states per eV and atom at the Fermi level.", "The resistivity times λ is 11.5 × 10⁻¹⁶ Ω m² along a, 12.5 along b and 12.7 along c, with a harmonic mean of 12.2.", "The remaining notes are on the crystal's structure and ground state.", "The crystal's relaxation began in space group C2/m with 6 atoms in the primitive cell, and ended within 0.03 Å of the higher symmetry of space group Cmmm."]}, "run_times": {"this_property": ["r²SCAN single point with band energies (6 atoms, 400 k-points, bands at 132 k-points): 12 s on 4 vCPUs (Intel Xeon).", "r²SCAN single point with band energies, 4 runs (6 atoms, 400 k-points): from 10 s to 20 s (both of those: bands at 320 k-points) on 16 vCPUs (Intel Xeon), summing to 54 s.", "BoltzTraP2, band interpolation and Boltzmann transport, 3 runs (6 atoms, 4 bands): from 7 s (132 irreducible k-points) to 10 s (763 irreducible k-points) on 4 vCPUs (Intel Xeon), summing to 26 s.", "Together these used 17 vCPU-minutes."]}}